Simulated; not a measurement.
{"step": "Hf(CH3O)(MeCp)2* → Hf(MeCp)2* + CH3O*", "abbreviations": {"MeCp": "methylcyclopentadienyl, C6H7"}, "face": "HfSi(210)", "about": "Part of a network of reactions for the thermal atomic layer deposition of HfSi on itself. The slab was cut from the crystal at rev-vdW-DF2's lattice (a = 6.878, b = 3.778, c = 5.234 Å), and is 6.0 Å thick, with its lowest 42% of atoms held and Si outermost. In rev-vdW-DF2 it had the lowest surface energy of 39 endings of 9 low-index faces that aren't polar, each in its smallest cell, at chemical potentials midway between those of the film's equilibria with its two neighbouring solids. In rev-vdW-DF2's tests of this slab with Cl, CO and an adatom, a finer k-mesh than the energies' moved an energy of adsorption by up to 0.004 eV (0.2%), a wider cell (where the site was the same) by 0.009 eV (0.5%), and more held layers by 0.07 eV (4.1%), where the percentages are of those energies' mean size.", "method": "Plane-wave PAW DFT in our DFT code. rev-vdW-DF2 made the structures and vibrations, from starts that learned potentials proposed, and r²SCAN+rVV10, optB88-vdW and RPBE are single points on those structures. optB88-vdW is close kin to rev-vdW-DF2, so their agreement shows little, and RPBE has no dispersion, so it binds large fragments too weakly. A star marks what is adsorbed. Each fragment is alone in its cell on a clean face, where a film that grows is crowded and rough. Energies are electronic, with no zero-point energy unless they say so. The slab is Hf48Si48, with its lowest 40 atoms held, in a cell of 2.14 nm² by 25 Å, with a dipole correction. Its k-mesh is 2×2 shifted for structures and 2×2 shifted for energies, which are extrapolated from a Gaussian smearing of 0.2 eV. Each energy had a search for lower electronic states. rev-vdW-DF2's also tested for a magnet, and the other methods have spin only where it found one. Wavenumbers are with the slab held still, so by the reduced mass the stretch of a bond to one of its atoms is too low, by up to about half where that atom is much the lighter. Reactants and products are each at their lowest found, and apart, from runs that aren't among those timed here. Atoms count as bonded within 1.22 times the sum of their covalent radii plus 0.1 Å, and hollows of different stacking aren't told apart.", "search": "The learned potential PET-MAD began 18 scans and 40 guesses with the bonds half made, and refined the lowest, which it also tried at 24 other places. Another learned potential climbed from 32 copies of the lowest tops. DFT tried 4 of the lowest paths, and a lower one may exist. Moves between sites and conformers are taken to be faster than the step. One calculator jumped between all these structures, which is the likely cause of any warning on its trajectory's energy.", "known_errors": ["Against 15 barriers of small molecules on Ru, Rh, Ir and NiAl, derived from measurements (three are those of functionals that match molecular beams, one of them RPBE), the mean absolute error was 0.41 eV (46% of the mean size) in rev-vdW-DF2, 0.50 (55%) in r²SCAN+rVV10, 0.35 (39%) in optB88-vdW and 0.16 (18%) in RPBE. On average rev-vdW-DF2 put the 7 from the gas 0.56 eV (77%) too low, the 5 splittings on the surface 0.29 eV (31%) too low and the 3 recombinations 0.28 eV (22%) too high. In rev-vdW-DF2, 29 differences between them of over 0.2 eV (0.87 on average) were 58% off, and 86% had the right sign. So rev-vdW-DF2 missed our pass mark (0.2 eV and 25%, with differences under 50% off and 85% right in sign). RPBE met it. Trends between faces are barely tested. No measured case had a halogen, a precursor or a large ligand, or was on Mo or a silicide.", "In all 26 whole reactions that were checked against tabulated enthalpies (of metal halides, carbonyls and RuO₄), all four methods put the way from the gaseous precursor to the film too far uphill, by a mean 1.6 to 1.9 eV a molecule (47% to 57% of the mean size). Their spread doesn't show this error, and how it's shared among the steps is unknown.", "A random 162 steps were searched again on PET-MAD alone, about three times as hard and from another seed. In rev-vdW-DF2 its top was over 0.1 eV lower (about 14% of a typical barrier) in 24, and that much higher in 11. Only 10 of the lower ones were converged saddles that lead to the products, and those were at most 0.5 eV lower.", "As a test of the program alone, VASP made r²SCAN+rVV10 single points on the same structures for 1099 steps of smaller fragments without spin. Its barriers differed from our DFT code's by a mean 0.004 eV (0.6% of their mean size), and by at most 0.03."], "outcome": "The top is a saddle that was converged on DFT's forces, with a negative curvature along its mode. DFT relaxations from its two sides gave the structures before and after it. Those could stop at 0.05 eV/Å, so either may be a shelf and no true minimum.", "top_above_the_reactants_eV": {"rev-vdW-DF2": 1.27, "r²SCAN+rVV10": 1.36, "optB88-vdW": 1.32, "RPBE": 1.15, "range": "0.21 eV, 16% of their mean size (0.09 eV without RPBE)"}, "reaction_energy_eV": {"rev-vdW-DF2": 0.83, "r²SCAN+rVV10": 1.0, "optB88-vdW": 0.97, "RPBE": 0.83, "range": "0.17 eV, 19% of their mean size (0.17 eV without RPBE)", "signs": "agree"}, "rates": {"about": "By transition-state theory, at kT/h over the highest in free energy of the top and the two sides, with no tunnelling, diffusion or count of equivalent paths. Where two fragments meet, a constant is per site, and is to be multiplied by both coverages. The adsorbate's atoms vibrate harmonically on a rigid slab, with imaginary modes and those under 50 cm⁻¹ raised to that, which understates the entropy of what is loosely bound.", "°C": [200, 300, 400], "forward": {"rev-vdW-DF2_zero_point_change_to_the_top_eV": -0.08, "rev-vdW-DF2_prefactor_over_the_top_at_300_°C_per_s": "1.6e+13", "log10_rate_constant_per_s": {"rev-vdW-DF2": [0.6, 2.8, 4.4], "r²SCAN+rVV10": [-0.5, 2.0, 3.7], "optB88-vdW": [0.0, 2.3, 4.0], "RPBE": [1.8, 3.8, 5.2], "range": [2.3, 1.8, 1.5], "range_without_RPBE": [1.1, 0.8, 0.7]}}, "backward": {"rev-vdW-DF2_zero_point_change_to_the_top_eV": -0.01, "rev-vdW-DF2_prefactor_over_the_top_at_300_°C_per_s": "1.5e+12", "log10_rate_constant_per_s": {"rev-vdW-DF2": [7.6, 8.4, 9.0], "r²SCAN+rVV10": [8.4, 9.0, 9.5], "optB88-vdW": [8.4, 9.1, 9.6], "RPBE": [8.8, 9.4, 9.8], "range": [1.2, 1.0, 0.8], "range_without_RPBE": [0.8, 0.7, 0.6]}}}, "in_rev-vdW-DF2": {"apart": {"Hf(CH3O)(MeCp)2*": "Hf to 1 Hf and 1 Si; O to 1 Hf", "Hf(MeCp)2*": "Hf to 3 Hf and 2 Si; C to 1 Hf (×3); H to 1 Hf (×2)", "CH3O*": "O to 1 Hf"}, "along_the_path": {"before": {"eV_against_the_top_on_the_structures_mesh": -1.17, "parting_Hf1–O32_Å": 2.1, "bonded": "Hf to 1 Hf and 1 Si; O to 1 Hf"}, "top": {"eV_against_the_top_on_the_structures_mesh": 0.0, "parting_Hf1–O32_Å": 3.71, "bonded": "Hf to 1 Hf and 1 Si; H to 1 Hf (×2); C to 1 Hf; O to 1 Hf"}, "after": {"eV_against_the_top_on_the_structures_mesh": -0.06, "parting_Hf1–O32_Å": 4.28, "bonded": "Hf to 1 Hf and 2 Si; C to 1 Hf (×2); H to 1 Hf; O to 1 Hf"}}, "at_the_top": {"bonds_to_the_slab_Å": {"Hf1–Si(s)": [2.66], "Hf1–Hf(s)": [3.45], "H5–Hf(s)": [2.3], "C26–Hf(s)": [2.71], "H27–Hf(s)": [2.25], "O32–Hf(s)": [1.95]}, "own_bonds_Å": {"Hf1–C6": 2.55, "C2–C6": 1.49, "Hf1–C7": 2.52, "C6–C7": 1.43, "Hf1–C9": 2.5, "C7–C9": 1.42, "Hf1–C11": 2.49, "C9–C11": 1.41, "Hf1–C13": 2.49, "C6–C13": 1.43, "C11–C13": 1.43, "Hf1–C19": 2.51, "C15–C19": 1.5, "Hf1–C20": 2.48, "C19–C20": 1.41, "Hf1–C22": 2.44, "C20–C22": 1.43, "Hf1–C24": 2.48, "C22–C24": 1.42, "Hf1–C26": 2.45, "C19–C26": 1.44, "C24–C26": 1.43, "C28–O32": 1.4}, "bader_charge_e": -0.24, "bader_charges_e": {"Hf1": 1.69, "C2": -0.03, "C6": -0.13, "C7": -0.18, "C9": -0.15, "C11": -0.14, "C13": -0.17, "C15": 0.03, "C19": -0.12, "C20": -0.13, "C22": -0.18, "C24": -0.15, "C26": -0.32, "C28": 0.55, "O32": -1.18}, "work_function_eV": {"clean": 4.4, "with_it": 3.51}, "d_band_centre_of_the_bonded_atoms_when_clean_eV": 1.36, "moment_of_the_cell_μB": 0.35, "largest_move_of_a_slab_atom_Å": 0.38, "wavenumbers_cm-1": "11i 39 49 54 74 82 88 89 98 105 119 124 152 156 165 170 205 239 261 274 282 295 329 334 348 368 425 572 586 588 597 618 631 760 779 785 808 823 833 847 868 882 889 921 931 940 956 999 1009 1022 1028 1029 1039 1049 1063 1105 1130 1142 1176 1202 1217 1222 1305 1323 1340 1362 1364 1372 1387 1390 1398 1421 1423 1430 1436 1439 1456 1471 1494 2672 2686 2863 2870 2925 2930 2937 2981 3004 3013 3020 3057 3118 3125 3136 3140 3165", "structure_Å": "Hf1 0.00 0.00 2.43; C2 3.47 -1.10 2.38; H3 3.95 -2.06 2.10; H4 4.14 -0.61 3.10; H5 3.44 -0.39 1.51; C6 2.11 -1.33 2.95; C7 1.13 -2.26 2.48; H8 1.28 -2.95 1.65; C9 0.06 -2.30 3.41; H10 -0.82 -2.92 3.30; C11 0.36 -1.40 4.46; H12 -0.26 -1.21 5.33; C13 1.61 -0.78 4.16; H14 2.13 -0.05 4.78; C15 1.40 3.01 3.72; H16 1.21 4.08 3.88; H17 2.09 2.93 2.86; H18 1.90 2.61 4.61; C19 0.12 2.29 3.45; C20 -0.59 1.46 4.35; H21 -0.24 1.20 5.35; C22 -1.79 1.00 3.74; H23 -2.55 0.37 4.20; C24 -1.88 1.62 2.47; H25 -2.74 1.58 1.79; C26 -0.67 2.35 2.24; H27 -0.57 3.19 1.50; C28 -3.52 -2.57 3.00; H29 -4.20 -1.69 3.02; H30 -2.93 -2.57 3.94; H31 -4.15 -3.48 2.98; O32 -2.68 -2.52 1.89; Hf(s) 0.20 2.10 -0.31; Si(s) -0.67 -0.52 -0.09; Hf(s) 3.95 -1.54 -0.42; Hf(s) -2.49 -2.50 -0.05"}}, "notes": ["Whatever has over nine atoms other than H is in a wider cell than the rest. Each energy is taken against its own cell's clean slab."], "run_times": ["a search for a fragment's poses with the learned potential PET-MAD (128 atoms): 1,168 s on 16 vCPUs (Intel Xeon).", "a search for a step's saddles with the learned potential PET-MAD (128 atoms): 1,948 s on 16 vCPUs (Intel Xeon).", "rev-vdW-DF2 search for a saddle and its ends in our DFT code, with the learned potential PET-MAD choosing the steps (128 atoms): 9,563 s on 16 vCPUs (AMD EPYC).", "rev-vdW-DF2 relaxation of a slab in our DFT code (96 atoms): 89 s on 16 vCPUs (AMD EPYC).", "rev-vdW-DF2 single point on a slab in our DFT code, with a search for lower electronic states, 3 runs (96 to 128 atoms): 130 to 1,405 s each on 16 vCPUs (AMD EPYC, Intel Xeon).", "r²SCAN+rVV10 single point on a slab in our DFT code, with a search for lower electronic states, 2 runs (96 to 128 atoms): 327 to 788 s each on 16 vCPUs (AMD EPYC, Intel Xeon).", "optB88-vdW single point on a slab in our DFT code, with a search for lower electronic states, 2 runs (96 to 128 atoms): 138 to 893 s each on 16 vCPUs (Intel Xeon).", "RPBE single point on a slab in our DFT code, with a search for lower electronic states, 2 runs (96 to 128 atoms): 66 to 1,270 s each on 16 vCPUs (AMD EPYC, Intel Xeon).", "searches for saddles and their ends with a learned potential, and not DFT (128 atoms): 27 s on one shared H100.", "rev-vdW-DF2 force constants of an adsorbate by finite differences in our DFT code, 6 runs (128 atoms): 1,529 to 5,428 s each on 16 vCPUs (AMD EPYC, Intel Xeon)."]}